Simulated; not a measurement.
{"formula": "Ti3Ni3Rh", "space_group": "P6_3/m", "property": "Bader charges", "method": {"name": "r²SCAN, with Bader's analysis of the density", "program": "our DFT code", "known_error": "In our tests on over 100 crystals, our DFT code's and VASP's mean charges of an element differed by 0.01 e in the median, and by about 0.3 e at most, in perchlorates, where our DFT code's match a calculation with all the electrons."}, "notes": ["A Bader charge is not an oxidation state: in a salt it's usually smaller, and in an alloy it also counts how the atoms share the space.", "Our own script averages the atoms' charges, and gives any maximum of the density on a bond between two like atoms of a non-metal or metalloid to those atoms.", "Electrons between the atoms, as in an electride, count as an atom's unless the density has a maximum there."], "values": {"mean_charges_e": {"Ti": 1.34, "Ni": -0.69, "Rh": -1.94}, "mean_basin_volumes_Å3": {"Ti": 10.0, "Ni": 13.5, "Rh": 22.3}}, "structure": {"cell": {"a": 7.08, "c": 4.285}, "sites": [["Ti", "6h", 0.4329, 0.0921, 0.25], ["Ni", "6h", 0.0445, 0.8224, 0.25], ["Rh", "2c", "1/3", "2/3", 0.25]], "relaxed_in": "r²SCAN", "starting_structure": "a calculated one from the Alexandria database"}, "ground_state": {"method": "r²SCAN", "program": "our DFT code", "energy_above_hull_meV_per_atom": 90, "magnetic_order": "none"}, "run_times": {"this_property": ["Our DFT code, r²SCAN single point with Bader charges (14 atoms, 588 k-points): 17 s on 16 vCPUs (Intel Xeon)."]}}